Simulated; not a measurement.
{"formula": "Sc5Al3", "space_group": "I4/mmm", "property": "plasma frequency and Fermi velocity", "method": {"name": "r²SCAN", "program": "The DFT code and BoltzTraP2 26.3.1", "known_error": "In our tests on 28 metals, its plasma frequencies missed the measured ones by 13% in the median and were mostly too high, most of all in the magnets Fe and FeSn, at 1.7 and 2.6 times the measured."}, "notes": ["BoltzTraP2 interpolated the bands from 7329 irreducible k-points. The sums over the Fermi surface are at 300 K, without spin–orbit coupling. The plasma frequency is Drude's, unscreened. All electrons are taken to have one mean free path λ, which isn't calculated. Correlations that make electrons heavier are left out.", "These are the figures of the magnetic order that is given, and can change much with that order.", "The remaining notes are on the crystal's structure and ground state.", "r²SCAN can give a metal moments that are too large, or that the real one lacks, and can choose the wrong order."], "structure": {"cell": {"a": 4.592, "c": 15.693}, "sites": [["Sc", "2a", 0, 0, 0], ["Sc", "8g", 0, 0.5, 0.1332], ["Al", "2b", 0, 0, 0.5], ["Al", "4e", 0, 0, 0.2479]], "relaxed_in": "r²SCAN", "starting_structure": "a calculated one from the Alexandria database"}, "values": {"plasma_frequency_eV": 1.71, "rms_fermi_velocity_1e5_m_per_s": 2.17, "resistivity_times_mean_free_path_1e-16_ohm_m2": 42.5, "lowest_plasma_frequency_eV": 1.4, "highest_plasma_frequency_eV": 1.85, "resistivity_times_mean_free_path_along_best_axis_1e-16_ohm_m2": 39.6, "resistivity_times_mean_free_path_along_worst_axis_1e-16_ohm_m2": 49.6}, "ground_state": {"method": "r²SCAN", "program": "dft", "energy_above_hull_meV_per_atom": 41, "magnetic_order": "antiferromagnetic"}, "notes_on_the_results": {"notes": ["The plasma frequency is 1.85 eV in the ab plane and 1.40 along c, with a root mean square of 1.71. On their own k-mesh, these sums have 0.49 states per eV and atom at the Fermi level.", "The resistivity times λ is 39.6 × 10⁻¹⁶ Ω m² in the ab plane and 49.6 along c, with a harmonic mean of 42.5."]}, "run_times": {"this_property": ["r²SCAN single point with band energies, 26 runs (16 atoms, 256 k-points, spin-polarised): from 14 s (bands at 33 k-points) to 73 s (bands at 733 k-points) on 16 vCPUs, summing to 22 min.", "BoltzTraP2, band interpolation and Boltzmann transport, 6 runs (16 atoms, 20 bands): from 4 s (33 irreducible k-points) to 62 s (2,772 irreducible k-points) on 4 vCPUs (AMD EPYC), summing to 90 s.", "BoltzTraP2, band interpolation and Boltzmann transport (16 atoms, 20 bands, 7,329 irreducible k-points): 4.6 min on 32 vCPUs (Intel Xeon).", "Together these used 8.5 vCPU-hours."]}}